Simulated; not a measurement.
{"fragment": "HF", "formula": "HF", "covered_by": "F*, 24 in the cell, or 17.2 a nm²", "face": "Al₃Ta(110)", "about": "Part of a network of reactions for the thermal atomic layer deposition of Al3Ta on itself. The slab was cut from the crystal at rev-vdW-DF2's lattice (a = 3.846, c = 8.550 Å), and is 8.1 Å thick, with its lowest 57% of atoms held and Al outermost. In rev-vdW-DF2 it had the lowest surface energy of 23 endings of 9 low-index faces that aren't polar, each in its smallest cell, at chemical potentials midway between those of the film's equilibria with its two neighbouring solids. In rev-vdW-DF2's tests of this slab with Cl, CO and an adatom, a finer k-mesh than the energies' moved an energy of adsorption by up to 0.01 eV (0.7%), a wider cell (where the site was the same) by 0.01 eV (0.6%), and more held layers by 0.04 eV (2.3%), where the percentages are of those energies' mean size.", "method": "Plane-wave PAW DFT in our DFT code. rev-vdW-DF2 made the structures and vibrations, from starts that learned potentials proposed, and r²SCAN+rVV10, optB88-vdW and RPBE are single points on those structures. optB88-vdW is close kin to rev-vdW-DF2, so their agreement shows little. RPBE has no dispersion, so it binds large fragments too weakly, to the slab and to each other. A star marks what is adsorbed. Energies are electronic, with no zero-point energy unless they say so. PET-MAD ran with D3 dispersion. The slab is Al66Ta18, with its lowest 48 atoms held, in a cell of 1.40 nm² by 25 Å, with a dipole correction. Its k-mesh is 2×2 shifted for structures and 3×3 for energies, which are extrapolated from a Gaussian smearing of 0.2 eV. Each energy had a search for lower electronic states. rev-vdW-DF2's also tested for a magnet, and the other methods have spin only where it found one. In a bond or a structure the slab's atoms are marked (s) and the layer's (l), and z is from the slab's highest atom under the layer alone. Atoms count as bonded within 1.22 times the sum of their covalent radii plus 0.1 Å, and hollows of different stacking aren't told apart. Wavenumbers are with the slab held still, so by the reduced mass the stretch of a bond to one of its atoms is too low, by up to about half where that atom is much the lighter. The layer is held still too, so the stretch of a heavy atom's bond to one of its light atoms can be several times too low. The layer's copies are spectators, and whatever the equation names is added to them. Every structure has that same count, which stay whole on the slab but are arranged anew, and its energy is taken against the layer alone, as its own search arranged it, which needn't be the lowest way. What is added can squeeze the spectators into the rest of a small cell, which can cost more than on a wide face at this coverage. Only a metal atom that is added, bare or in a complex, may bond to spectators, and not if one of its ligands is their like. Any other bond to one counts as another species, and so as another step. Whether such a layer would form, or last at a process's temperature, isn't tested here.", "the_layer_alone_in_rev-vdW-DF2": {"copies_by_their_bonds": {"F to 2 Al": 17, "F to 2 Al and 1 Ta": 3, "F to 3 Al": 2, "F to 1 Al and 1 Ta": 2}, "it_rebuilds_the_face": "It moves atoms of the slab by up to about 1.6 Å."}, "known_errors": ["Against 9 binding energies of H, O and small molecules on Ru, Rh and Ir, derived from measurements, the mean absolute error was 0.33 eV (29% of the mean size) in rev-vdW-DF2, 0.49 (43%) in r²SCAN+rVV10, 0.33 (29%) in optB88-vdW and 0.29 (25%) in RPBE. In rev-vdW-DF2, all of them were too strong. RPBE's error is mostly that of NH₃ and two alkanes, which it binds too weakly or not at all. In rev-vdW-DF2, 7 differences between them of over 0.2 eV (0.61 on average) were 25% off, and 100% had the right sign. So rev-vdW-DF2 missed our pass mark (0.2 eV and 25%, with differences under 50% off and 85% right in sign). Trends between faces are barely tested. No measured case had a halogen, a precursor or a large ligand, or was on Mo or a compound.", "That check is of clean faces. Among spectators only two values were checked, water's binding among O on Ru and CO's barrier to burning among O on Rh (with 0.44 of a layer, against the measured 0.5), and the mean absolute error was 0.18 eV (20% of the mean size) in rev-vdW-DF2, 0.33 (37%) in r²SCAN+rVV10, 0.18 (21%) in optB88-vdW and 0.27 (30%) in RPBE. These are too few for a pass.", "A lower arrangement may exist. A fragment that is no step's reactant has seldom had such a start.", "Of 161 random states and tops on covered faces, a search twice as long from another seed found one lower by over 0.1 eV for 29 (18%), by 1.12 eV at most, and only a higher one for 25. It found one for 1 of the 2 that had none.", "In 14 random cases with no spin in the narrower cells, VASP's r²SCAN+rVV10 gave the saddles' heights over their two ends within 0.008 eV of this program's on average (1.0% of their mean size), and 0.04 eV at worst."], "search": "The learned potential PET-MAD relaxed 124 starts, and then 64 changes to the lowest. Some were set aside, as one of the slab's atoms left its site (30 starts); it bonded to a spectator (26 starts); it broke up (11 starts); a spectator rose out of contact with the slab (4 starts). Another learned potential relaxed the lowest again. DFT relaxed 5 of the proposed structures.", "reaction": "HF(g) → HF*", "its_energy_eV": {"covered": {"r²SCAN+rVV10": -0.73, "optB88-vdW": -0.75, "RPBE": -0.31, "signs": "agree"}, "clean": {"rev-vdW-DF2": -0.3, "r²SCAN+rVV10": -0.31, "optB88-vdW": -0.31, "RPBE": -0.17}}, "rise_from_the_clean_face_eV": {"r²SCAN+rVV10": -0.42, "optB88-vdW": -0.43, "RPBE": -0.14, "signs": "agree"}, "in_rev-vdW-DF2": {"bonded": "F to 1 Al", "bonded_on_the_clean_face": "no bond to the slab", "bonds_to_the_slab_Å": {"F1–Al(s)": [1.98]}, "own_bonds_Å": {"F1–H2": 1.02}, "bader_charge_e": -0.04, "bader_charges_e": {"F1": -0.78, "H2": 0.74}, "work_function_eV": {"the_layer_alone": 5.14, "with_it": 4.78}, "wavenumbers_cm-1": "182 267 337 925 1120 2421", "to_the_nearest_spectators_Å": ["H2–F(l) 1.40", "F1–F(l) 2.42", "F1–F(l) 2.52"], "structure_Å": "F1 0.00 0.00 2.01; H2 0.73 -0.70 1.87; Al(s) -0.42 1.04 0.38; F(l) 1.72 -1.65 1.60; F(l) 1.37 0.86 0.20; F(l) -0.90 -0.62 -0.26"}, "notes": ["HF* is bound differently on the clean face (no bond to the slab), so the two faces' values are of unlike states."], "doubts": ["Some of these results are doubtful; see the notes after them."], "notes_on_the_results": {"doubts": ["HF*, with the layer, moves an atom of the slab by about 1.9 Å, so it doesn't simply lie on the face as that was cut.", "The layer itself may not last. In rev-vdW-DF2 a structure of it in which one of the slab's atoms left its site lay 0.58 eV lower, and was set aside."]}, "run_times": ["a search for a fragment's layers with the learned potential PET-MAD (114 atoms): 6,255 s on 16 vCPUs (AMD EPYC).", "anneals by molecular dynamics, and relaxations with a learned potential, and not DFT (108 atoms): 144 s on one shared H100.", "relaxations with a learned potential, and not DFT, 2 runs (108 to 110 atoms): 2 to 3 s each on one shared H100.", "rev-vdW-DF2 relaxation of a slab in our DFT code, 10 runs (108 to 110 atoms): 68 to 440 s each on 16 vCPUs (AMD EPYC, Intel Xeon).", "rev-vdW-DF2 single point on a slab in our DFT code, with a search for lower electronic states, 7 runs (108 to 110 atoms): 25 to 325 s each on 16 vCPUs (AMD EPYC, Intel Xeon).", "a search for a fragment's poses with the learned potential PET-MAD (86 atoms): 144 s on 16 vCPUs (Intel Xeon).", "a search for a fragment's poses among spectators with the learned potential PET-MAD (110 atoms): 1,122 s on 16 vCPUs (Intel Xeon).", "r²SCAN+rVV10 single point on a slab in our DFT code, with a search for lower electronic states, 3 runs (108 to 110 atoms): 139 to 342 s each on 16 vCPUs (AMD EPYC, Intel Xeon).", "optB88-vdW single point on a slab in our DFT code, with a search for lower electronic states, 3 runs (108 to 110 atoms): 67 to 138 s each on 16 vCPUs (Intel Xeon).", "RPBE single point on a slab in our DFT code, with a search for lower electronic states, 3 runs (108 to 110 atoms): 40 to 115 s each on 16 vCPUs (AMD EPYC, Intel Xeon).", "rev-vdW-DF2 force constants of an adsorbate by finite differences in our DFT code (110 atoms): 187 s on 16 vCPUs (AMD EPYC)."]}